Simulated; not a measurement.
{"formula": "BaPd2GaAl2", "space_group": "Cmcm", "property": "electric field gradients and quadrupole couplings", "method": {"name": "r²SCAN", "program": "our DFT code", "known_error": "In our tests on 74 crystals, 83 quadrupole couplings of various elements lay typically 10% from the measured ones, and within 25% four times in five, though small ones can be far off."}, "notes": ["The gradients are for atoms at rest. Vzz is the tensor's principal value of largest size. A coupling is the size of eQVzz/h, for the isotope's tabulated quadrupole moment Q (Stone, IAEA, INDC(NDS)-0833, 2021).", "The gradient at Pd is what is left of large parts that cancel. In our repeats of gradients over 0.3 × 10²¹ V/m² that passed our other checks, our DFT code's and VASP's sizes differed by over a quarter at 3 of 36 sites of Pd and 12 of 55 of Pt."], "caution": "Some of these results are doubtful; see the notes after them.", "values": {"sites": {"Ba": {"Vzz_1e21_V_per_m2": -11.7, "asymmetry": 0.46, "isotope": "137Ba", "quadrupole_coupling_size_MHz": 66.5, "highest_NQR_line_MHz": 34.4}, "Pd": {"Vzz_1e21_V_per_m2": -5.49, "asymmetry": 0.63, "isotope": "105Pd", "quadrupole_coupling_size_MHz": 87.6, "highest_NQR_line_MHz": 24.7}, "Ga": {"Vzz_1e21_V_per_m2": -5.5, "asymmetry": 0.4, "isotope": "69Ga", "quadrupole_coupling_size_MHz": 22.7, "highest_NQR_line_MHz": 11.7}, "Al": {"Vzz_1e21_V_per_m2": -2.63, "asymmetry": 0.91, "Vzz_axis": "at 35° to its shortest bond (to Pd)", "isotope": "27Al", "quadrupole_coupling_size_MHz": 9.33, "highest_NQR_line_MHz": 2.51}}}, "structure": {"cell": {"a": 10.973, "b": 7.974, "c": 5.545}, "sites": [["Ba", "4c", 0, 0.1541, 0.25], ["Pd", "8e", 0.3031, 0, 0], ["Ga", "4c", 0, 0.5878, 0.25], ["Al", "8g", 0.2017, 0.7747, 0.25]], "relaxed_in": "r²SCAN", "starting_structure": "a calculated one from the Open Quantum Materials Database"}, "ground_state": {"method": "r²SCAN", "program": "our DFT code", "energy_above_hull_meV_per_atom": 66, "magnetic_order": "none"}, "notes_on_the_results": {"notes": ["By Löwdin's projections, Al's p orbital along the axis of Vzz holds 0.80 electrons, and the two across it 0.67 each on average. These counts move charge from anions to cations, so they compare only between sites with like neighbours, and to about 0.03 electron. In our tests an imbalance of under 0.2 electron followed the gradient poorly.", "At Ba, Pd and Ga, a coarser mesh of k-points may change the gradient by up to a quarter, or by 0.04 × 10²¹ V/m² where it is small.", "Where the asymmetry is near 1, Vzz's sign and axis say little."]}, "run_times": {"this_property": ["Our DFT code, r²SCAN single point with electric field gradients, 2 runs (12 atoms): 13 s (768 k-points) and 13 s (420 k-points) on 16 vCPUs (AMD EPYC).", "Our DFT code, r²SCAN single point (12 atoms, 420 k-points): 14 s on 16 vCPUs (AMD EPYC).", "Together these used 11 vCPU-minutes."]}}